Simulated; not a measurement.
{"formula": "KAg(NO3)2", "space_group": "P2_1/c", "property": "band gap", "method": {"name": "HSE06, without phonons or spin–orbit coupling, but for the values that name the coupling", "program": "dft", "known_error": "In our tests on crystals other than halides to which it gave 4 to 6 eV, HSE06 missed 14 measured band gaps by 0.4 eV on average, nearly always too narrow, and 28 edges of absorption by as much, either way."}, "notes": ["Coordinates of k are in the reciprocal axes of the conventional cell."], "values": {"band_gap_eV": 4.24, "gap_type": "direct", "valence_top_at": "zone-boundary point k = (0.5, 0, 0)", "conduction_bottom_at": "zone-boundary point k = (0.5, 0, 0)", "least_direct_gap_eV": 4.24, "band_gap_with_spin_orbit_eV": 4.19}, "structure": {"cell": {"a": 8.128, "b": 4.94, "c": 13.762, "beta": 96.55}, "sites": [["K", "4e", 0.2388, 0.0482, 0.4362], ["Ag", "4e", 0.3002, 0.5829, 0.2203], ["N", "4e", 0.0569, 0.1385, 0.165], ["N", "4e", 0.4368, 0.0454, 0.1003], ["O", "4e", 0.0787, 0.5219, 0.3531], ["O", "4e", 0.0795, 0.1362, 0.6244], ["O", "4e", 0.1711, 0.0407, 0.2234], ["O", "4e", 0.3249, 0.534, 0.5379], ["O", "4e", 0.4749, 0.2096, 0.6075], ["O", "4e", 0.4871, 0.1244, 0.8414]], "relaxed_in": "r²SCAN", "starting_structure": "a measured one from the Crystallography Open Database"}, "ground_state": {"method": "r²SCAN", "program": "dft", "energy_above_hull_meV_per_atom": 0, "band_gap_eV": 2.83, "magnetic_order": "none"}, "notes_on_the_results": {"notes": ["The gap with spin–orbit coupling is HSE06's, less the 0.05 eV that the coupling takes from the gap in r²SCAN on this structure."]}, "run_times": {"this_property": ["HSE06 single point with band energies (40 atoms, 18 k-points, bands at 6 k-points): 44 s on 16 vCPUs (AMD EPYC).", "r²SCAN+SOC single point with band energies (40 atoms, 18 k-points, with a search for the band edges over many further k-points): 33 s on 16 vCPUs (AMD EPYC).", "Together these used 21 vCPU-minutes.", "Of these, the runs added for a study of the band edges with spin–orbit coupling (methods run: r²SCAN+SOC) used 8.8 vCPU-minutes.", "A calculation may also rest on runs that weren't added for it."]}}